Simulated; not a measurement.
{"formula": "MgCu2In2", "space_group": "P-3m1", "property": "electric field gradients and quadrupole couplings", "method": {"name": "r²SCAN", "program": "dft", "known_error": "In our tests on 74 crystals, 83 quadrupole couplings of various elements lay typically 10% from the measured ones, and within 25% four times in five, though small ones can be far off."}, "notes": ["Spin–orbit coupling is left out, which can move the gradients at and beside In. In our tests it moved some heavy elements' by next to nothing, and Bi's in Bi₂Se₃ by over half."], "caution": "Some of these results are doubtful; see the notes after them.", "values": {"sites": null}, "structure": {"cell": {"a": 4.49, "c": 5.225}, "sites": [["Mg", "1a", 0, 0, 0], ["Cu", "2d", "1/3", "2/3", 0.142], ["In", "2d", "1/3", "2/3", 0.648]], "relaxed_in": "r²SCAN", "starting_structure": "a guess, made by putting other elements into another crystal's structure, and relaxing or resizing it with learned potentials"}, "ground_state": {"method": "r²SCAN", "program": "dft", "energy_above_hull_meV_per_atom": 0, "magnetic_order": "none"}, "notes_on_the_results": {"notes": ["The gradients are for atoms at rest. Vzz is the tensor's principal value of largest size, in 10²¹ V/m², and η its asymmetry. C_Q is the size of eQVzz/h, for ⁶³Cu, which has spin 3/2 and Q = −220 mb (Stone, IAEA, INDC(NDS)-0833, 2021). None is given as a value, since a gradient at Cu didn't settle.", "The gradient at Cu didn't settle, since its Vzz of about −0.28 changes by 0.10 on a coarser mesh of k-points.", "Vzz at other sites: Mg +2.42, In −10.2.", "At another element's site that isn't called unsure, a coarser mesh of k-points may change the gradient by up to a quarter, or by 0.04 × 10²¹ V/m² where it is small.", "The remaining notes are on the crystal's structure and ground state.", "Learned potentials relaxed some other structures of this formula and put them higher, and DFT didn't calculate them, so one may still be lower."]}, "run_times": {"this_property": ["r²SCAN single point with electric field gradients (5 atoms, 5,184 k-points): 12 s on 16 vCPUs (AMD EPYC).", "r²SCAN single point with electric field gradients (5 atoms, 2,304 k-points): 16 s on 4 vCPUs (AMD EPYC).", "Together these used 4.3 vCPU-minutes."]}}